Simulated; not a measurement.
{"material": "Ba(110) on LaB₆(111) (calcium hexaboride structure)", "family": "metal films on borides", "design": {"metal": "Ba(110)", "substrate": "LaB6(111)"}, "interface": "Ba(110) on LaB₆(111) (calcium hexaboride structure)", "metal_structure": "bcc", "model": "A clean film on a clean face, at 0 K. It is strained to a common cell with at least six of its atoms to a layer, and never to a smaller one or a multiple of that, even where the two lattices match, so it usually meets the face at many different sites. The work of adhesion is the work to part them, or twice the metal's surface energy if that is less. The contact angle follows from it by the Young–Dupré equation.", "method": "r²SCAN+rVV10 with PAW at 450 eV, in the DFT code. The learned potential PET-MAD searched for the face's reconstruction and the film's placing, and DFT relaxed the lowest that it found, with the ceramic's lower half held and the film's outer layers rigid. There is no dipole correction. Each material's crystal and surface energy, and an insulator's band edges, were calculated once beforehand, and aren't among this design's timed runs.", "check_against_measurements": {"summary": "The work of adhesion was compared with published wetting, mostly read at second hand (Samsonov 1973, Passerone 2006 and 2007, and others). Nearly all is of liquid drops, whose works were divided by 0.78, the median ratio of the liquids' measured tensions to the calculated surface energies. On 18 pairs, changes were 1.21 J/m² off, against 1.36 for predicting none. All 18 were calculated to wet fully, though 13 were measured at over 90°, perhaps on oxidised faces. Each value is then twice the metal's surface energy, whatever the substrate. With one disputed pair, Cu on TiB₂, the method is no better than predicting no change. The height is unchecked. Those pairs are all on TiB₂, ZrB₂ and HfB₂, so the other borides are unchecked, as are films of Sb, Bi and compounds.", "properties": {"work of adhesion": {"bar": "missed, with an error in a change of 1.21 J/m² where at most 0.45 was allowed, and 55% of signs right where 80% were needed", "least_change_taken_as_resolved": "1.3 J/m²"}}}, "caution": "Some of these results are doubtful; see the notes after them.", "work_of_adhesion_J_per_m2": 0.8, "work_to_part_J_per_m2": 1.27, "work_to_part_before_sides_relax_J_per_m2": 1.58, "work_to_part_by_PET_MAD_J_per_m2": 1.14, "given_back_as_sides_relax_J_per_m2": {"film": 0.26, "ceramic": 0.06}, "contact_angle_degrees": 0, "metal_surface_energy_J_per_m2": 0.4, "ceramic_surface_energy_mean_of_both_faces_J_per_m2": 1.83, "first_layer_above_highest_ceramic_atom_angstrom": 2.4, "first_layer_to_nearest_ceramic_atom": {"Ba–B": {"least_angstrom": 2.8, "mean_angstrom": 2.94, "film_atoms": 8, "film_atoms_near_the_least": 8, "near_means_within_angstrom": 0.35}, "Ba–La": {"least_angstrom": 3.79, "mean_angstrom": 4.17, "film_atoms": 8, "film_atoms_near_the_least": 5, "near_means_within_angstrom": 0.35}}, "in_the_top_angstrom_of_a_cell_of_the_bare_face": "6 B and 1 La", "area_angstrom2": 148.9, "film_principal_strains": [0.0348, 0.0139], "angle_as_laid_between_film_shortest_in_plane_bond_and_face_shortest_repeat_degrees": 25.3, "k_mesh": [3, 2, 1], "crystals": ["LaB₆ is indexed in Pm-3m, with a = 4.147 Å, as DFT relaxed it. It started from the Crystallography Open Database's entry 2104747, which PET-MAD relaxed first."], "structure_relaxed_by_PET_MAD": {"cell_angstrom": [[8.797, 5.079, 0.0], [-2.932, 15.236, 0.0], [0.0, 0.0, 32.19]], "elements": ["B", "B", "B", "B", "B", "B", "B", "B", "B", "B", "B", "B", "B", "B", "B", "La", "La", "La", "La", "La", "B", "B", "B", "B", "B", "B", "B", "B", "B", "B", "B", "B", "B", "B", "B", "B", "B", "B", "B", "B", "B", "B", "B", "B", "B", "B", "B", "B", "B", "B", "La", "La", "La", "La", "La", "B", "B", "B", "B", "B", "B", "B", "B", "B", "B", "B", "B", "B", "B", "B", "B", "B", "B", "B", "B", "B", "B", "B", "B", "B", "B", "B", "B", "B", "B", "La", "La", "La", "La", "La", "B", "B", "B", "B", "B", "B", "B", "B", "B", "B", "B", "B", "B", "B", "B", "B", "B", "B", "B", "B", "B", "B", "B", "B", "B", "B", "B", "B", "B", "B", "La", "La", "La", "La", "La", "B", "B", "B", "B", "B", "B", "B", "B", "B", "B", "B", "B", "B", "B", "B", "Ba", "Ba", "Ba", "Ba", "Ba", "Ba", "Ba", "Ba", "Ba", "Ba", "Ba", "Ba", "Ba", "Ba", "Ba", "Ba", "Ba", "Ba", "Ba", "Ba", "Ba", "Ba", "Ba", "Ba", "Ba", "Ba", "Ba", "Ba", "Ba", "Ba", "Ba", "Ba"], "positions_angstrom": [[3.741, 14.77, 5.5], [-2.124, 14.77, 5.5], [3.741, 4.613, 5.5], [6.673, 9.692, 5.5], [0.809, 9.692, 5.5], [5.865, 11.091, 5.501], [0.0, 11.091, 5.501], [2.933, 16.17, 5.501], [0.0, 0.933, 5.501], [2.933, 6.012, 5.501], [-0.808, 9.691, 5.502], [2.125, 14.77, 5.502], [5.057, 19.848, 5.502], [2.125, 4.612, 5.502], [5.057, 9.691, 5.502], [2.932, 11.85, 5.956], [5.864, 16.929, 5.956], [2.932, 1.693, 5.956], [5.864, 6.772, 5.956], [-0.0, 6.772, 5.956], [4.993, 14.047, 6.272], [-0.872, 14.047, 6.272], [4.993, 3.889, 6.272], [7.925, 8.968, 6.272], [2.061, 8.968, 6.272], [5.864, 12.537, 6.272], [-0.0, 12.537, 6.272], [2.932, 17.616, 6.272], [-0.0, 2.379, 6.272], [2.932, 7.458, 6.272], [6.736, 14.047, 6.273], [0.872, 14.047, 6.273], [6.736, 3.889, 6.273], [0.872, 3.889, 6.273], [3.804, 8.968, 6.273], [6.746, 13.034, 7.732], [0.881, 13.034, 7.732], [3.814, 18.113, 7.732], [0.881, 2.876, 7.732], [3.814, 7.955, 7.732], [5.864, 14.561, 7.731], [-0.0, 14.561, 7.731], [5.864, 4.404, 7.731], [-0.0, 4.404, 7.731], [2.932, 9.483, 7.731], [4.982, 13.034, 7.731], [-0.882, 13.034, 7.731], [4.982, 2.877, 7.731], [7.914, 7.955, 7.731], [2.05, 7.955, 7.731], [0.002, 10.155, 8.316], [2.934, 15.234, 8.316], [-2.93, 15.234, 8.316], [2.934, 5.076, 8.316], [5.866, 10.155, 8.316], [2.052, 12.358, 8.723], [4.984, 17.437, 8.723], [2.052, 2.201, 8.723], [4.984, 7.28, 8.723], [-0.88, 7.28, 8.723], [2.932, 10.834, 8.723], [5.864, 15.913, 8.723], [-0.0, 15.913, 8.723], [5.864, 5.756, 8.723], [-0.0, 5.756, 8.723], [3.812, 12.358, 8.723], [-2.052, 12.358, 8.723], [3.812, 2.201, 8.723], [6.744, 7.28, 8.723], [0.88, 7.28, 8.723], [3.815, 11.336, 10.168], [-2.054, 11.348, 10.177], [0.871, 16.42, 10.178], [6.74, 6.263, 10.177], [0.883, 6.263, 10.17], [2.936, 12.864, 10.172], [5.86, 17.949, 10.173], [2.928, 2.706, 10.178], [5.866, 7.78, 10.184], [0.002, 7.789, 10.17], [2.06, 11.34, 10.176], [4.984, 16.426, 10.175], [2.048, 1.185, 10.174], [4.985, 6.26, 10.181], [-0.875, 6.26, 10.169], [5.874, 13.544, 10.666], [0.011, 13.535, 10.715], [2.924, 18.617, 10.733], [-0.01, 3.379, 10.739], [2.948, 8.454, 10.727], [5.0, 10.644, 11.14], [-0.864, 10.668, 11.159], [2.053, 15.738, 11.162], [7.918, 5.588, 11.161], [2.062, 5.578, 11.163], [2.928, 14.23, 11.149], [5.851, 19.316, 11.153], [2.928, 4.066, 11.171], [5.875, 9.142, 11.172], [0.007, 9.156, 11.156], [0.879, 10.661, 11.164], [3.794, 15.748, 11.155], [-2.073, 15.744, 11.155], [3.803, 5.574, 11.175], [6.743, 10.647, 11.147], [3.802, 14.74, 12.608], [-2.07, 14.737, 12.627], [3.797, 4.562, 12.655], [6.735, 9.677, 12.665], [0.875, 9.646, 12.644], [5.86, 11.171, 12.59], [0.012, 11.163, 12.639], [2.919, 16.238, 12.646], [-0.009, 1.003, 12.647], [2.928, 6.086, 12.651], [-0.864, 9.66, 12.622], [2.061, 14.718, 12.629], [4.984, 19.813, 12.636], [2.05, 4.573, 12.64], [4.995, 9.661, 12.643], [2.933, 11.812, 12.933], [5.857, 16.95, 12.948], [-0.005, 16.91, 12.947], [5.842, 6.761, 12.966], [0.035, 6.784, 12.886], [5.052, 14.029, 13.401], [-0.813, 13.999, 13.362], [5.025, 3.854, 13.511], [7.952, 8.953, 13.506], [2.101, 8.946, 13.5], [5.848, 12.626, 13.32], [-0.008, 12.584, 13.482], [2.935, 17.646, 13.505], [-0.017, 2.448, 13.422], [2.941, 7.504, 13.501], [6.696, 14.016, 13.437], [0.829, 14.024, 13.481], [3.734, 19.088, 13.41], [0.815, 3.856, 13.48], [3.747, 8.945, 13.425], [8.061, 7.53, 16.237], [6.383, 11.242, 15.613], [8.62, 15.231, 15.465], [7.964, 19.48, 16.125], [11.563, 10.044, 15.485], [12.315, 13.76, 16.283], [3.105, 14.856, 15.438], [3.606, 18.725, 16.265], [5.051, 5.803, 19.626], [5.696, 10.138, 19.775], [5.812, 14.7, 19.257], [6.187, 19.085, 19.834], [9.772, 8.181, 19.732], [9.607, 12.481, 19.285], [10.425, 17.073, 19.352], [10.601, 21.545, 19.678], [7.381, 6.934, 23.148], [7.748, 11.378, 23.148], [8.114, 15.822, 23.148], [8.481, 20.266, 23.148], [11.78, 9.474, 23.148], [12.146, 13.918, 23.148], [3.716, 13.283, 23.148], [4.082, 17.727, 23.148], [5.182, 5.665, 26.69], [5.548, 10.109, 26.69], [5.915, 14.553, 26.69], [6.282, 18.996, 26.69], [9.58, 8.204, 26.69], [9.947, 12.648, 26.69], [10.313, 17.092, 26.69], [10.68, 21.536, 26.69]]}, "structure_relaxed_by_DFT": {"cell_angstrom": [[8.797, 5.079, 0.0], [-2.932, 15.236, 0.0], [0.0, 0.0, 32.19]], "elements": ["B", "B", "B", "B", "B", "B", "B", "B", "B", "B", "B", "B", "B", "B", "B", "La", "La", "La", "La", "La", "B", "B", "B", "B", "B", "B", "B", "B", "B", "B", "B", "B", "B", "B", "B", "B", "B", "B", "B", "B", "B", "B", "B", "B", "B", "B", "B", "B", "B", "B", "La", "La", "La", "La", "La", "B", "B", "B", "B", "B", "B", "B", "B", "B", "B", "B", "B", "B", "B", "B", "B", "B", "B", "B", "B", "B", "B", "B", "B", "B", "B", "B", "B", "B", "B", "La", "La", "La", "La", "La", "B", "B", "B", "B", "B", "B", "B", "B", "B", "B", "B", "B", "B", "B", "B", "B", "B", "B", "B", "B", "B", "B", "B", "B", "B", "B", "B", "B", "B", "B", "La", "La", "La", "La", "La", "B", "B", "B", "B", "B", "B", "B", "B", "B", "B", "B", "B", "B", "B", "B", "Ba", "Ba", "Ba", "Ba", "Ba", "Ba", "Ba", "Ba", "Ba", "Ba", "Ba", "Ba", "Ba", "Ba", "Ba", "Ba", "Ba", "Ba", "Ba", "Ba", "Ba", "Ba", "Ba", "Ba", "Ba", "Ba", "Ba", "Ba", "Ba", "Ba", "Ba", "Ba"], "positions_angstrom": [[3.741, 14.77, 5.5], [-2.124, 14.77, 5.5], [3.741, 4.613, 5.5], [6.673, 9.692, 5.5], [0.809, 9.692, 5.5], [5.865, 11.091, 5.501], [0.0, 11.091, 5.501], [2.933, 16.17, 5.501], [0.0, 0.933, 5.501], [2.933, 6.012, 5.501], [-0.808, 9.691, 5.502], [2.125, 14.77, 5.502], [5.057, 19.848, 5.502], [2.125, 4.612, 5.502], [5.057, 9.691, 5.502], [2.932, 11.85, 5.956], [5.864, 16.929, 5.956], [2.932, 1.693, 5.956], [5.864, 6.772, 5.956], [-0.0, 6.772, 5.956], [4.993, 14.047, 6.272], [-0.872, 14.047, 6.272], [4.993, 3.889, 6.272], [7.925, 8.968, 6.272], [2.061, 8.968, 6.272], [5.864, 12.537, 6.272], [-0.0, 12.537, 6.272], [2.932, 17.616, 6.272], [-0.0, 2.379, 6.272], [2.932, 7.458, 6.272], [6.736, 14.047, 6.273], [0.872, 14.047, 6.273], [6.736, 3.889, 6.273], [0.872, 3.889, 6.273], [3.804, 8.968, 6.273], [6.746, 13.034, 7.732], [0.881, 13.034, 7.732], [3.814, 18.113, 7.732], [0.881, 2.876, 7.732], [3.814, 7.955, 7.732], [5.864, 14.561, 7.731], [-0.0, 14.561, 7.731], [5.864, 4.404, 7.731], [-0.0, 4.404, 7.731], [2.932, 9.483, 7.731], [4.982, 13.034, 7.731], [-0.882, 13.034, 7.731], [4.982, 2.877, 7.731], [7.914, 7.955, 7.731], [2.05, 7.955, 7.731], [0.002, 10.155, 8.316], [2.934, 15.234, 8.316], [-2.93, 15.234, 8.316], [2.934, 5.076, 8.316], [5.866, 10.155, 8.316], [2.052, 12.358, 8.723], [4.984, 17.437, 8.723], [2.052, 2.201, 8.723], [4.984, 7.28, 8.723], [-0.88, 7.28, 8.723], [2.932, 10.834, 8.723], [5.864, 15.913, 8.723], [0.0, 15.913, 8.723], [5.864, 5.756, 8.723], [0.0, 5.756, 8.723], [3.812, 12.358, 8.723], [-2.052, 12.358, 8.723], [3.812, 2.201, 8.723], [6.744, 7.28, 8.723], [0.88, 7.28, 8.723], [3.817, 11.334, 10.162], [-2.049, 11.341, 10.161], [0.881, 16.413, 10.166], [6.748, 6.259, 10.17], [0.885, 6.262, 10.16], [2.936, 12.867, 10.159], [5.862, 17.952, 10.166], [2.932, 2.709, 10.162], [5.864, 7.788, 10.172], [-0.0, 7.79, 10.161], [2.053, 11.336, 10.164], [4.981, 16.42, 10.161], [2.046, 1.179, 10.165], [4.983, 6.26, 10.166], [-0.883, 6.257, 10.158], [5.866, 13.543, 10.579], [0.012, 13.538, 10.608], [2.919, 18.615, 10.624], [-0.007, 3.392, 10.618], [2.93, 8.457, 10.642], [4.987, 10.655, 11.14], [-0.883, 10.662, 11.137], [2.05, 15.736, 11.146], [7.912, 5.596, 11.164], [2.056, 5.585, 11.134], [2.933, 14.215, 11.131], [5.855, 19.301, 11.153], [2.934, 4.057, 11.137], [5.87, 9.131, 11.166], [-0.001, 9.139, 11.137], [0.882, 10.661, 11.142], [3.81, 15.744, 11.139], [-2.053, 15.743, 11.154], [3.811, 5.582, 11.14], [6.749, 10.658, 11.136], [3.815, 14.724, 12.579], [-2.054, 14.73, 12.612], [3.808, 4.559, 12.596], [6.752, 9.666, 12.623], [0.88, 9.639, 12.602], [5.871, 11.18, 12.575], [0.0, 11.167, 12.596], [2.933, 16.241, 12.611], [0.001, 1.015, 12.624], [2.932, 6.094, 12.601], [-0.876, 9.654, 12.594], [2.064, 14.706, 12.599], [4.983, 19.805, 12.62], [2.051, 4.569, 12.584], [4.982, 9.663, 12.621], [2.922, 11.802, 12.878], [5.858, 16.96, 12.877], [0.009, 16.921, 12.884], [5.822, 6.759, 12.921], [0.058, 6.789, 12.854], [5.064, 14.032, 13.394], [-0.801, 13.991, 13.352], [5.029, 3.848, 13.453], [7.974, 8.967, 13.491], [2.093, 8.932, 13.477], [5.861, 12.624, 13.338], [0.005, 12.58, 13.452], [2.927, 17.646, 13.483], [0.016, 2.452, 13.412], [2.932, 7.501, 13.475], [6.695, 14.022, 13.446], [0.844, 14.004, 13.47], [3.728, 19.094, 13.396], [0.82, 3.864, 13.427], [3.748, 8.949, 13.449], [8.023, 7.492, 16.266], [6.344, 11.004, 15.564], [8.574, 15.292, 15.478], [7.919, 19.573, 16.154], [11.567, 9.918, 15.48], [12.164, 13.689, 16.41], [3.177, 14.834, 15.468], [3.599, 18.676, 16.343], [5.104, 5.835, 19.634], [5.62, 10.143, 19.776], [5.809, 14.716, 19.304], [6.18, 19.011, 19.808], [9.667, 8.181, 19.765], [9.616, 12.476, 19.479], [10.397, 17.086, 19.402], [10.501, 21.598, 19.636], [7.362, 6.939, 23.141], [7.728, 11.383, 23.141], [8.095, 15.827, 23.141], [8.461, 20.271, 23.141], [11.76, 9.478, 23.141], [12.127, 13.922, 23.141], [3.696, 13.288, 23.141], [4.063, 17.731, 23.141], [5.163, 5.669, 26.683], [5.529, 10.113, 26.683], [5.896, 14.557, 26.683], [6.262, 19.001, 26.683], [9.561, 8.209, 26.683], [9.927, 12.653, 26.683], [10.294, 17.097, 26.683], [10.66, 21.54, 26.683]]}, "work_of_adhesion_is_capped": "The calculated work to part is larger than the metal's own work of cohesion, so the work of adhesion is the latter. The work to part is the interface's, and a margin of under about 0.1 J/m² doesn't settle which would break first.", "notes_on_the_results": {"warnings": ["The first layer's atoms have moved sideways against one another by 1.0 Å in rms, so that layer has turned or rearranged under the rest of the film, and the results are for that structure. In PET-MAD this placing takes 1.14 J/m² to part, against a median of 1.12 for all 16."]}, "run_times": ["search of a film's placings with PET-MAD (172 atoms): 197 s on 16 vCPUs (Intel Xeon).", "r²SCAN+rVV10 relaxation of a slab, 5 runs (32 to 172 atoms): 28 to 316 s each on 16 vCPUs (AMD EPYC, Intel Xeon)."]}